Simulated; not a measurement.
{"formula": "Ni2O(BO3)", "space_group": "Pnma", "property": "altermagnetism and spin splitting", "method": {"name": "r²SCAN+U (U = 2.4 eV on Ni)", "program": "dft", "known_error": "Its classing of a given order agreed with a second analysis for all 137 antiferromagnets in our tests, so it is as sure as the calculated order and structure."}, "notes": ["These values belong to the calculated collinear order, which may well not be the real one, and another order would have others.", "The remaining notes are on the crystal's structure and ground state.", "In our tests on oxides of divalent Mn or Ni, the gap in r²SCAN with a U was mostly too narrow, by up to 1.8 eV.", "r²SCAN+U can choose the wrong magnetic order, or give one to a crystal that really has none."], "caution": "The crystal's structure or ground state is in some doubt; see the notes after the results.", "structure": {"cell": {"a": 9.103, "b": 3.056, "c": 9.162}, "sites": [["Ni", "4c", 0.1116, 0.25, 0.1951], ["Ni", "4c", 0.1217, 0.25, 0.5631], ["B", "4c", 0.1581, 0.25, 0.8735], ["O", "4c", 0.0125, 0.25, 0.3877], ["O", "4c", 0.0108, 0.25, 0.8706], ["O", "4c", 0.2355, 0.25, 0.004], ["O", "4c", 0.2367, 0.25, 0.7434]], "relaxed_in": "r²SCAN+U (U = 2.4 eV on Ni)", "starting_structure": "a calculated one from the Alexandria database"}, "values": {"is_altermagnet": false, "largest_spin_moment_within_a_sphere_μB": 1.61, "best_other_order_less_best_altermagnet_meV_per_magnetic_atom": -9.7}, "ground_state": {"method": "r²SCAN+U", "program": "dft", "energy_above_hull_meV_per_atom": 10, "magnetic_order": "antiferromagnetic"}, "notes_on_the_results": {"notes": ["In the calculated order, spins are opposed in half of the Ni2–Ni2 pairs at 2.93 Å and in all of the Ni1–Ni1 pairs at 3.06 Å. An element's sites are numbered as they come in the structure. The real crystal's pattern can be another.", "It isn't an altermagnet, since a translation takes one spin's atoms to the other's, which makes the two spins' bands the same at every k-point. Of the orders that were searched, the best altermagnet lies 9.7 meV per Ni higher. That compares the best order of each sort on the structure and k-points of the search's rougher runs, and so leaves out what each gains by relaxing.", "The remaining notes are on the crystal's structure and ground state.", "The pattern of the opposed spins is in doubt, since the order that was lowest in rougher runs seems to lack a change of structure by which the ground state gained.", "In its magnetic order, a distortion strains the crystal by up to 2.0% and shifts atoms by up to 0.08 Å, which is averaged out in the structure that is given."]}}